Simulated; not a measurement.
{"formula": "NaAl(CO3)(OH)2", "space_group": "Imma", "property": "Bader charges", "method": {"name": "r²SCAN, with Bader's analysis of the density", "program": "our DFT code", "known_error": "In our tests on over 100 crystals, our DFT code's and VASP's mean charges of an element differed by 0.01 e in the median, and by about 0.3 e at most, in perchlorates, where our DFT code's match a calculation with all the electrons."}, "notes": ["Sites are numbered by element in the order of the structure's list, and are given only where an element's atoms differ by 0.05 e or more.", "A Bader charge is not an oxidation state: in a salt it's usually smaller, and in an alloy it also counts how the atoms share the space.", "Our own script averages the atoms' charges, and gives any maximum of the density on a bond between two like atoms of a non-metal or metalloid to those atoms.", "The remaining notes are on the crystal's structure and ground state.", "The gap in r²SCAN is typically 20 to 30% too narrow, by our tests."], "structure": {"cell": {"a": 5.578, "b": 6.729, "c": 10.381}, "sites": [["Na", "4a", 0, 0, 0], ["Al", "4c", 0.25, 0.25, 0.25], ["H", "8h", 0, 0.0503, 0.72], ["C", "4e", 0, 0.25, 0.4982], ["O", "4e", 0, 0.25, 0.6192], ["O", "8h", 0, 0.0676, 0.2246], ["O", "8i", 0.2018, 0.25, 0.4351]], "relaxed_in": "r²SCAN", "starting_structure": "a measured one from the Crystallography Open Database"}, "values": {"mean_charges_e": {"Na": 0.9, "Al": 2.6, "H": 0.65, "C": 2.37, "O": -1.43}, "charges_of_unlike_sites_e": {"O1": -1.32, "O2": -1.52, "O3": -1.4}, "mean_basin_volumes_Å3": {"Na": 9.0, "Al": 3.1, "H": 1.6, "C": 3.2, "O": 15.6}}, "ground_state": {"method": "r²SCAN", "program": "our DFT code", "energy_above_hull_meV_per_atom": 0, "magnetic_order": "none"}, "run_times": {"this_property": ["Our DFT code, r²SCAN single point with Bader charges (20 atoms, 240 k-points): 23 s on 4 vCPUs (AMD EPYC)."]}}